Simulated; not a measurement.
{"formula": "Sr4TlSb3O", "space_group": "I4/mcm", "property": "relaxed structure and formation energy", "method": {"name": "r²SCAN+rVV10", "program": "dft"}, "notes": ["A learned potential took the relaxation's first steps, and DFT finished it. No distortion of lower symmetry was looked for, except any that an order of spins or orbitals brings, so the crystal may be unstable against one.", "The values with spin–orbit coupling rest on a further run, with no atom moved. All the others leave it out.", "The hull is built from a list of measured and predicted phases of these elements, in the same method. Most of those were relaxed by a learned potential and then loosely by DFT, which in a few left the potential's cell as it was.", "Without spin–orbit coupling, which lowers free atoms of Tl, Pb, Bi and Po, the cohesive energy is too high.", "The states at the Fermi level are averaged over about 0.1 eV.", "A label such as Sb1 counts that element's sites, in the structure's order.", "Our list of phases has no other structure of this formula, so none was compared."], "caution": "Some of these results are doubtful; see the notes after them.", "values": {"formation_energy_eV_per_atom": -1.451, "energy_above_hull_meV_per_atom": 4, "cohesive_energy_eV_per_atom": 3.82, "band_gap_eV": 0.0, "states_at_fermi_level_per_eV_per_atom": 0.16, "unenhanced_sommerfeld_coefficient_mJ_per_K2_per_mol_of_atoms": 0.37, "density_g_per_cm3": 5.65, "volume_Å3_per_atom": 30.59, "magnetic_order": "none", "formation_energy_with_spin_orbit_eV_per_atom": -1.449, "band_gap_with_spin_orbit_eV": 0.0, "states_at_fermi_level_with_spin_orbit_per_eV_per_atom": 0.08, "dimensions_of_bonding": 3, "is_polar": false, "nearest_neighbours_Å": {"Sr–O": 2.39, "Sb–Sb": 2.93, "Tl–Sb": 3.32, "Sr–Sb": 3.38}, "neighbours": {"Sr": "1 O at 2.39 Å, 5 Sb (2 at 3.38, 2 at 3.50 and 1 at 3.55 Å), 4 Sr (1 at 3.71, 1 at 3.74 and 2 at 4.00 Å) and 2 Tl at 3.98 Å", "Tl": "4 Sb at 3.32 Å and 8 Sr at 3.98 Å [2 more Sb at 3.92 Å]", "Sb1": "8 Sr at 3.50 Å", "Sb2": "1 Sb at 2.93 Å, 2 Tl at 3.32 Å and 6 Sr (4 at 3.38 and 2 at 3.55 Å)", "O": "4 Sr at 2.39 Å [OSr₄ tetrahedron, angles 102 to 113°]"}, "lowest_mixture_of_other_formulas": [{"formula": "Sr4Sb2O", "space_group": "I4/mmm", "share_of_atoms": 0.467, "formation_energy_eV_per_atom": -1.845, "structure_is_from": "the Materials Project"}, {"formula": "Sr2Sb3", "space_group": "P2_1/c", "share_of_atoms": 0.333, "formation_energy_eV_per_atom": -0.97, "structure_is_from": "the Materials Project"}, {"formula": "Tl", "share_of_atoms": 0.111}, {"formula": "SrO", "space_group": "Fm-3m", "share_of_atoms": 0.089, "formation_energy_eV_per_atom": -3.043, "structure_is_from": "the Materials Project"}], "energy_above_that_mixture_meV_per_atom": 4}, "structure": {"cell": {"a": 8.377, "c": 15.695}, "sites": [["Sr", "16l", 0.1564, 0.6564, 0.1539], ["Tl", "4c", 0, 0, 0], ["Sb", "4a", 0, 0, 0.25], ["Sb", "8h", 0.3764, 0.8764, 0], ["O", "4b", 0, 0.5, 0.25]], "relaxed_in": "r²SCAN+rVV10", "before_relaxation": {"source": "a guess, made by putting other elements into another crystal's structure, and relaxing or resizing it with learned potentials", "space_group": "I4/mcm", "cell": {"a": 8.395, "c": 15.831}, "sites": [["Sr", "16l", 0.1555, 0.6555, 0.1539], ["Tl", "4c", 0, 0, 0], ["Sb", "4a", 0, 0, 0.25], ["Sb", "8h", 0.3754, 0.8754, 0], ["O", "4b", 0, 0.5, 0.25]]}}, "notes_on_the_results": {"notes": ["The formation energy is relative to fcc Sr (ferromagnetic in r²SCAN+rVV10, unlike the real metal; the moments lower that metal by about 8 meV per Sr atom), hcp Tl, rhombohedral Sb and O₂ molecules.", "The relaxed crystal is itself among the listed phases, one built by analogy with a form of Ba₄TlSb₃O.", "No moments survive from a start with parallel spins.", "It has no gap, as the valence and conduction bands overlap, by at least 0.43 eV.", "With spin–orbit coupling it has no gap, as the valence and conduction bands overlap by at least 0.08 eV. Without it there is none, as they overlap by at least 0.43 eV. The two overlaps come from different k-points, so a change in them needn't all be the coupling's.", "Its bands, in r²SCAN+rVV10, touch or overlap only slightly, and that functional can close a real gap."], "on_the_method": {"known_error": "On compounds with a large volume per atom in our tests, it missed measured formation enthalpies by 0.06 eV per atom and volumes by 1.7% on average. Its competing phases and elements may have used any of our builds. Put on one zero, their energies agreed within 0.13 meV per atom in nine of ten, but about one magnetic run in fifty ended in another state."}}, "run_times": {"relaxation_and_ground_state": ["The learned potential PET-MAD, first guess at the structure, which DFT may not use (18 atoms): 8 s on 4 vCPUs (AMD EPYC).", "r²SCAN+rVV10 single point, 2 runs (18 atoms): 34 s (75 k-points, light settings) and 57 s (16 k-points, spin-polarised) on 4 vCPUs (Intel Xeon).", "r²SCAN+rVV10 single point (18 atoms, 75 k-points, spin-polarised, light settings): 14 s on 16 vCPUs (Intel Xeon).", "r²SCAN+rVV10 relaxation, 2 runs (18 atoms): 14 s (75 k-points, 5 steps) and 26 s (200 k-points, 4 steps) on 16 vCPUs (Intel Xeon).", "r²SCAN+rVV10 single point with band energies, 4 runs (18 atoms, 5×5×5 k-mesh): from 18 s (bands at 26 k-points) to 36 s (bands at 156 k-points) on 16 vCPUs (Intel Xeon), summing to 2.0 min.", "r²SCAN+rVV10 single point with density of states (18 atoms, 32 k-points, 256-point k-mesh for the density of states): 19 s on 16 vCPUs (Intel Xeon).", "r²SCAN+rVV10+SOC single point with density of states (18 atoms, 32 k-points, 256-point k-mesh for the density of states): 4.8 min on 16 vCPUs (Intel Xeon).", "r²SCAN+rVV10+SOC single point with band energies (18 atoms, 32 k-points, bands at 11 k-points): 40 s on 16 vCPUs (Intel Xeon).", "Together these used 2.4 vCPU-hours."]}}